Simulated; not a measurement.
{"material": "amorphous SiO₂/largely crystalline HfO₂ with an oxide layer of 50% Be and 50% P, at 3.6×10¹⁴ cations/cm²", "family": "thinner and thicker dipole layers between amorphous silica and largely crystalline hafnia", "design": {"dopant": "P", "codopant": "Be", "share": 50, "cations": 4}, "added_cations_1e14_per_cm2": {"Be": 1.81, "P": 1.81}, "method": "Learned potentials made this structure. NEP89 quenched the two films, and PET-MAD relaxed them, and then, with every mass set to 25 u, melted the middle of the stack at 5000 K, held it at 3200 K for 4.5 ps, cooled it to 1400 K in 9 ps and then to 100 K, and relaxed it. r²SCAN at 500 eV (PAW, Γ point, dipole correction) then relaxed it for up to 12 steps, towards 0.12 eV/Å. Atoms tagged 0 stayed where the potentials put them, and those tagged 2 moved as one body. The undoped stacks' and crystalline oxides' values were calculated beforehand in the DFT code, with the same PAW files. A threshold shift is the vacuum step of a blank, which is the same stack with a layer of HfO₂, less this stack's. In trials with P alone, at eight cations a cell, no chain of bonds joined the silica to the hafnia in 3 of 16 cells. The shift of such a cell is that of two separate faces with the oxide between them, and not of a bonded gate stack. The blank's layer has as many cations as this one. What HSE06 adds to the blank is taken from a blank with eight. No cell was tested for whether bonds still join the silica to the hafnia.", "check_against_measurements": "At this dose the method failed its check. With La, Al and Y, mean shifts from the blank were 0.165 V off, where predicting no shift gives 0.166, though the three came out in the measured order. From the stack with no layer, which wasn't the check's zero, they were 0.05 V off. The measured values were interpolated or scaled from other doses, and the other elements and quantities are unchecked at this one. No measured shift was compared for Be. No measured shift was compared for P.", "limits": "There is no silicon channel, gate metal or fixed charge, and the layer was put at the interface by hand. The potentials have no explicit long-range electrostatics. PET-MAD's energies favour large dipoles more than r²SCAN's do, so it probably exaggerates differences between layers. The slab's free faces can set its gap. The melt's height is fixed by an assumed volume for each oxide, which the added thickness mostly repeats.", "note": "This is one small glass. Its step scatters from glass to glass by 0.6 to 1.2 V, depending on the layer, so only the mean of many is a prediction. A state's shares are as the DFT code divides it among the atoms, and another division would give other shares.", "zero_of_the_shifts": "The blank only adds HfO₂ to HfO₂, which should shift nothing, yet its vacuum step lies 0.21 ± 0.05 V from that of the stack with no layer, for an unknown cause. So the zero of these shifts is unsure by about that much, and those from the blank were mostly more negative than the measured ones. This layer's mean shift is negative from the blank and positive from the stack with no layer, so the calculation doesn't show which way it moves a threshold.", "threshold_shift_of_all_cells_V": {"mean": -0.17, "standard_error": 0.089, "cells": 127, "mean_from_the_stack_with_no_layer": 0.041}, "r2SCAN": {"vacuum_step_hafnia_less_silica_eV": -1.304, "slab_gap_eV": 4.395, "highest_filled_state_shares": {"Si": 0.0, "O": 0.94, "Hf": 0.05, "Be": 0.01, "P": 0.0}, "lowest_empty_state_shares": {"Si": 0.0, "O": 0.39, "Hf": 0.61, "Be": 0.0, "P": 0.0}, "threshold_shift_V": -0.52, "largest_force_left_eV_per_angstrom": 0.934, "dopants": {"Be": {"effective_coordination_number": 2.94, "oxygen_bond_angstrom": 1.551, "share_of_its_oxygens_on_Si": 0.33, "share_of_its_oxygens_on_Hf": 0.67}, "P": {"effective_coordination_number": 3.98, "oxygen_bond_angstrom": 1.538, "share_of_its_oxygens_on_Si": 0.38, "share_of_its_oxygens_on_Hf": 0.62}}, "Si_O_Si_bridges": 43, "oxygens_on_one_Si": 10, "O_O_bonds": 0}, "structure_from_the_learned_potentials": {"cell_angstrom": [10.5, 10.5, 28.0], "elements": "Si O Si O O O O O O Si O O Si O O O Si O O O Si O O O Si O O O O O Si O Si Si Si Si Si Si O O O O O Si Si O O O Si O O Si O Si Si O O Si O Si O O O O Si O O O O O Si O O Hf O O O O O O O O Hf Hf O Hf O O Hf O O O O O O O O O Hf Hf Hf Hf Hf Hf Hf O Hf O O O O O Hf Hf Hf Hf O O O Hf O O O Hf O O O Hf O O O O O Hf Hf O O O O Hf O Hf O O O Be P P O O O O O O Be", "tags": "00101001100001000111111100000101000011100011011011010110011001000110111021122122111211212121211222121211122111121121221122221122221212211212122111111111111", "positions_angstrom": [[4.132, 8.754, 6.111], [2.688, 8.373, 5.409], [0.981, 0.001, 11.633], [7.721, 10.191, 6.472], [7.911, 8.371, 12.696], [3.812, 10.216, 6.719], [1.936, 1.716, 6.229], [3.889, 2.847, 10.361], [5.889, 9.252, 10.419], [5.612, 3.394, 6.823], [0.353, 2.418, 8.319], [10.269, 0.332, 6.825], [8.254, 7.881, 8.646], [9.402, 2.772, 10.566], [8.756, 3.938, 8.081], [3.432, 5.638, 8.529], [9.342, 2.672, 8.912], [1.664, 1.127, 10.703], [1.884, 7.506, 12.586], [5.591, 2.753, 13.551], [4.899, 7.988, 10.774], [6.157, 4.008, 10.941], [8.125, 2.204, 12.899], [1.369, 6.523, 10.208], [0.407, 1.832, 6.781], [3.043, 1.366, 8.499], [9.001, 9.326, 8.629], [4.945, 4.82, 6.399], [0.233, 7.231, 5.73], [0.614, 9.065, 10.945], [9.237, 6.753, 6.169], [3.52, 7.942, 9.913], [8.638, 3.799, 6.454], [2.546, 6.866, 9.154], [3.883, 5.871, 6.974], [1.753, 7.31, 6.256], [0.771, 7.487, 11.352], [6.745, 1.615, 13.566], [6.166, 1.489, 10.173], [9.83, 2.774, 5.954], [2.514, 5.866, 6.079], [5.71, 3.415, 8.427], [0.071, 3.22, 13.063], [1.11, 3.327, 14.348], [7.04, 8.724, 6.253], [4.948, 5.46, 12.901], [0.681, 8.763, 14.349], [8.46, 1.379, 8.435], [5.476, 2.955, 9.952], [10.172, 0.748, 12.189], [4.424, 7.41, 6.999], [8.342, 7.172, 11.755], [5.634, 8.903, 5.449], [6.019, 5.431, 11.655], [9.563, 2.284, 12.155], [9.16, 6.843, 7.792], [8.917, 5.226, 5.741], [3.136, 1.424, 10.104], [8.133, 7.402, 10.159], [3.354, 1.25, 6.93], [6.888, 8.104, 7.774], [9.931, 6.848, 11.926], [7.098, 3.296, 6.158], [4.581, 2.198, 6.419], [8.854, 0.055, 7.585], [4.012, 0.331, 10.92], [6.221, 0.401, 12.573], [1.863, 7.658, 7.876], [7.494, 5.848, 12.196], [5.576, 6.532, 10.542], [5.634, 0.23, 11.068], [8.114, 7.74, 5.506], [9.097, 1.551, 22.537], [3.769, 10.477, 18.273], [8.003, 5.11, 18.972], [6.288, 1.549, 22.587], [9.098, 5.054, 22.534], [7.673, 8.244, 18.888], [1.358, 3.3, 20.775], [3.853, 8.55, 22.538], [5.527, 10.022, 17.272], [7.976, 1.62, 18.922], [3.651, 6.642, 18.442], [10.392, 10.298, 22.163], [5.344, 5.593, 15.342], [3.839, 3.263, 18.438], [3.848, 1.556, 22.533], [5.116, 4.95, 18.588], [7.725, 1.551, 21.064], [2.702, 1.632, 18.983], [3.889, 6.799, 20.578], [7.787, 6.601, 16.887], [9.104, 8.552, 22.537], [7.482, 3.376, 17.044], [0.556, 4.527, 15.436], [3.845, 5.054, 22.538], [6.287, 5.049, 22.588], [3.883, 3.307, 20.578], [4.785, 7.233, 14.096], [5.142, 6.8, 22.164], [6.84, 8.546, 16.939], [2.476, 5.052, 21.062], [9.055, 3.356, 18.466], [9.076, 6.86, 18.452], [6.362, 5.181, 17.102], [6.608, 3.301, 20.774], [10.395, 6.8, 22.159], [1.248, 1.991, 15.161], [8.441, 8.755, 15.371], [8.081, 10.303, 17.291], [0.206, 0.114, 16.664], [9.134, 3.299, 20.58], [4.416, 3.942, 14.515], [10.217, 8.816, 16.082], [7.725, 5.051, 21.063], [9.64, 0.197, 18.482], [9.137, 10.299, 20.58], [1.038, 5.051, 22.585], [2.088, 10.021, 12.823], [6.718, 1.321, 17.136], [1.038, 1.55, 22.591], [6.294, 8.552, 22.589], [6.611, 10.3, 20.772], [5.137, 3.301, 22.161], [10.416, 6.777, 16.3], [2.988, 8.533, 18.831], [6.613, 6.802, 20.777], [5.145, 10.299, 22.162], [1.361, 10.301, 20.775], [3.888, 10.297, 20.581], [2.644, 4.933, 19.009], [9.138, 6.802, 20.577], [4.388, 3.421, 16.44], [2.48, 8.552, 21.064], [2.474, 1.551, 21.064], [10.446, 1.994, 18.377], [5.27, 7.22, 17.412], [1.364, 6.802, 20.77], [2.787, 0.282, 16.68], [10.388, 3.299, 22.164], [4.652, 8.12, 12.361], [7.729, 8.551, 21.065], [1.044, 8.549, 22.587], [10.166, 8.597, 18.162], [6.178, 8.308, 14.862], [7.554, 8.573, 14.13], [0.768, 5.53, 16.596], [1.99, 8.679, 13.608], [10.48, 4.979, 17.848], [2.213, 5.977, 16.786], [6.882, 1.175, 15.113], [5.185, 1.719, 18.389], [3.117, 8.334, 14.558], [2.551, 3.915, 13.89], [1.49, 0.909, 16.196]]}, "structure_after_r2SCAN": {"cell_angstrom": [10.5, 10.5, 28.0], "elements": "Si O Si O O O O O O Si O O Si O O O Si O O O Si O O O Si O O O O O Si O Si Si Si Si Si Si O O O O O Si Si O O O Si O O Si O Si Si O O Si O Si O O O O Si O O O O O Si O O Hf O O O O O O O O Hf Hf O Hf O O Hf O O O O O O O O O Hf Hf Hf Hf Hf Hf Hf O Hf O O O O O Hf Hf Hf Hf O O O Hf O O O Hf O O O Hf O O O O O Hf Hf O O O O Hf O Hf O O O Be P P O O O O O O Be", "tags": "00101001100001000111111100000101000011100011011011010110011001000110111021122122111211212121211222121211122111121121221122221122221212211212122111111111111", "positions_angstrom": [[4.132, 8.754, 6.111], [2.688, 8.373, 5.409], [0.865, 0.02, 11.586], [7.721, 10.191, 6.472], [7.996, 8.41, 12.661], [3.812, 10.216, 6.719], [1.936, 1.716, 6.229], [3.86, 2.84, 10.369], [5.878, 9.264, 10.232], [5.612, 3.394, 6.823], [0.353, 2.418, 8.319], [10.269, 0.332, 6.825], [8.254, 7.881, 8.646], [9.34, 2.804, 10.542], [8.756, 3.938, 8.081], [3.432, 5.638, 8.529], [9.342, 2.672, 8.912], [1.608, 1.124, 10.675], [1.926, 7.556, 12.49], [5.255, 2.714, 13.107], [4.92, 7.996, 10.622], [6.181, 4.033, 10.86], [7.918, 2.225, 12.774], [1.361, 6.512, 10.186], [0.407, 1.832, 6.781], [3.043, 1.366, 8.499], [9.001, 9.326, 8.629], [4.945, 4.82, 6.399], [0.233, 7.231, 5.73], [0.54, 9.063, 10.918], [9.237, 6.753, 6.169], [3.505, 7.975, 9.84], [8.638, 3.799, 6.454], [2.546, 6.866, 9.154], [3.883, 5.871, 6.974], [1.753, 7.31, 6.256], [0.748, 7.482, 11.315], [6.483, 1.66, 13.346], [6.123, 1.484, 10.114], [9.83, 2.774, 5.954], [2.514, 5.866, 6.079], [5.71, 3.415, 8.427], [-0.146, 3.194, 13.053], [0.812, 3.613, 14.307], [7.04, 8.724, 6.253], [4.857, 5.487, 12.704], [0.546, 8.623, 14.218], [8.46, 1.379, 8.435], [5.444, 2.955, 9.94], [10.035, 0.755, 12.113], [4.424, 7.41, 6.999], [8.363, 7.179, 11.748], [5.634, 8.903, 5.449], [6.0, 5.467, 11.532], [9.387, 2.275, 12.108], [9.16, 6.843, 7.792], [8.917, 5.226, 5.741], [3.094, 1.422, 10.098], [8.158, 7.406, 10.155], [3.354, 1.25, 6.93], [6.888, 8.104, 7.774], [9.945, 6.787, 11.916], [7.098, 3.296, 6.158], [4.581, 2.198, 6.419], [8.854, 0.055, 7.585], [3.963, 0.302, 10.873], [6.159, 0.308, 12.455], [1.863, 7.658, 7.876], [7.435, 5.897, 12.162], [5.603, 6.548, 10.382], [5.587, 0.195, 10.951], [8.114, 7.74, 5.506], [8.459, 1.775, 22.148], [3.005, 10.576, 17.889], [7.484, 5.383, 18.57], [5.65, 1.772, 22.198], [8.46, 5.277, 22.146], [7.156, 8.513, 18.534], [0.72, 3.524, 20.386], [3.215, 8.773, 22.149], [4.685, 10.255, 16.772], [7.311, 1.965, 18.559], [3.124, 6.796, 18.062], [9.754, 10.522, 21.775], [4.928, 5.584, 15.152], [3.266, 3.399, 18.072], [3.21, 1.78, 22.144], [4.521, 5.098, 18.152], [7.087, 1.774, 20.675], [2.028, 1.826, 18.509], [3.251, 7.023, 20.189], [7.302, 6.916, 16.559], [8.466, 8.775, 22.149], [6.997, 3.637, 16.681], [0.125, 5.014, 14.959], [3.207, 5.277, 22.15], [5.649, 5.273, 22.199], [3.245, 3.53, 20.189], [4.639, 7.269, 13.915], [4.504, 7.024, 21.775], [6.261, 8.868, 16.623], [1.838, 5.275, 20.673], [8.559, 3.586, 18.102], [8.583, 7.203, 18.067], [5.994, 5.436, 16.89], [5.97, 3.524, 20.386], [9.757, 7.024, 21.77], [0.968, 2.576, 15.479], [8.319, 9.023, 15.319], [7.165, 10.607, 17.077], [-0.847, 0.695, 16.182], [8.496, 3.523, 20.192], [4.187, 3.921, 14.206], [10.15, 9.256, 15.93], [7.087, 5.274, 20.675], [8.834, 0.453, 18.118], [8.499, 10.522, 20.191], [0.4, 5.274, 22.196], [1.93, 10.095, 12.826], [5.932, 1.691, 16.842], [0.4, 1.773, 22.202], [5.656, 8.775, 22.2], [5.973, 10.523, 20.383], [4.499, 3.524, 21.773], [9.997, 7.094, 16.34], [2.396, 8.686, 18.476], [5.975, 7.025, 20.388], [4.507, 10.522, 21.773], [0.723, 10.524, 20.387], [3.25, 10.521, 20.192], [2.074, 5.12, 18.634], [8.5, 7.025, 20.189], [4.169, 3.134, 16.065], [1.842, 8.775, 20.675], [1.836, 1.774, 20.676], [9.854, 2.141, 18.237], [4.774, 7.438, 17.087], [0.726, 7.026, 20.381], [1.54, -0.018, 16.5], [9.75, 3.523, 21.775], [4.658, 8.153, 12.197], [7.091, 8.774, 20.676], [0.406, 8.772, 22.198], [9.666, 9.033, 17.922], [6.067, 8.354, 14.592], [7.539, 8.661, 14.06], [0.306, 5.78, 16.291], [1.889, 8.711, 13.547], [10.053, 4.998, 17.403], [1.78, 6.174, 16.432], [6.454, 1.369, 14.911], [4.526, 1.828, 18.296], [3.063, 8.468, 14.469], [2.277, 4.057, 13.776], [0.63, 1.282, 16.217]]}, "run_times": ["melt and quench of 2 cells with the learned potential PET-MAD, 64 runs (155 atoms): 3,953 to 5,178 s each on 4 vCPUs (AMD EPYC).", "r²SCAN relaxation, 128 runs (155 atoms): 99 to 904 s each on 16 vCPUs (AMD EPYC, Intel Xeon).", "HSE06 single point, 3 runs (155 atoms): 358 to 512 s each on 16 vCPUs (AMD EPYC)."]}